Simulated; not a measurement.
{"material": "amorphous Ga₂₆Ge₁₂Te₆₂", "nominal_atomic_percent": {"Ga": 26.0, "Ge": 12.0, "Te": 62.0}, "how_its_cells_were_made": "A learned potential (a NEP) cooled 6 melts of about 100 atoms (starting temperature 1200 K) at 0.7 K/ps, under 0.3 GPa, and another, PET-MAD, annealed them. VASP, in r²SCAN+rVV10 without spin, then relaxed each glass's atoms and volume at 0 K. The melts were cooled under a load, which was chosen to bring six trial glasses near their measured densities. So fast a quench leaves more disorder than a real glass has, and the composition may really crystallise or unmix.", "cells": 6, "density": {"method": "The volume that VASP's r²SCAN+rVV10 gave after the learned potential's quench.", "known_error": "It was about 4% under the measured density in 32 chalcogenide glasses and films.", "g_per_cm3": 5.33}, "thermal_conductivity": {"method": "Calculated by the harmonic theory of Allen and Feldman, in r²SCAN+rVV10 without spin, by our plane-wave PAW DFT code. That relaxed each cell's atoms again at its volume, to 0.003 eV/Å, and found its force constants by perturbation theory, at 420 eV and Γ. They were interpolated to 4×4×4 wavevectors, with the long-ranged forces of the Born charges. Those forces are left out in cells 1 and 5, where the filled and empty levels at that k-point, which may be a defect's, lie within 0.5 eV, and the levels there are smeared by 0.05 eV. A mode's diffusivity sums its couplings to the others by the heat flux, and we gave that sum's delta function a Gaussian's standard deviation of 0.33 to 0.35 meV, which is four spacings of the lower half of the modes. The modes have Bose–Einstein statistics, and the structure is frozen at every temperature. Anharmonicity, the long free paths of sound waves, any electrons' heat and a film's interfaces are left out.", "known_error": "It usually reads low, and it failed its check on changes. For about 35 chalcogenide glasses and films at room temperature, it gave a median of about 0.75 of the measured value, and 0.6 to 1.15 for eight in ten. Most bulk selenides read about 0.7, as did Ge₂Sb₂Te₅, the best-measured film, while one laboratory's films and two Te-rich glasses mostly read high. It followed the changes among bulk Ge–Ga–Se glasses, but among like tellurides it did worse than assuming none. Other temperatures are unchecked, and many such glasses soften or crystallise below 600 K.", "numerical_tests": "In tests on about ten chalcogenide cells, another k-point moved the value at 300 K by up to 4%, and the recommended 500 eV by about 1% at most. Leaving out the Born charges' forces lowered it by 2 to 6%. VASP's force constants, with our own sum, gave 7% more in one cell. Twice the atoms moved GeSe₂'s by −1 ± 3%.", "at_300_k_w_per_m_k": 0.143, "its_standard_error_over_the_cells": 0.002, "by_cell_at_300_k_w_per_m_k": {"1": 0.141, "2": 0.151, "3": 0.146, "4": 0.142, "5": 0.136, "6": 0.141}, "thermal_diffusivity_at_300_k_mm2_per_s": 0.118, "by_temperature_w_per_m_k": {"100 K": 0.132, "150 K": 0.138, "200 K": 0.141, "250 K": 0.142, "300 K": 0.143, "400 K": 0.143, "500 K": 0.144, "600 K": 0.144}}, "minimum_thermal_conductivity": {"method": "Cahill and Pohl's formula, for comparison, with the speeds of sound from Voigt's averages of VASP's r²SCAN+rVV10 elastic constants. For those a learned potential proposed how the ions follow a strain.", "known_error": "It reads high. For about 35 chalcogenides, the value at 300 K was a median 1.3 times the measured one, and 1.1 to 2.1 for eight in ten. Such cells' Young's moduli average about 14% under the measured ones, so the speeds are probably a little low.", "longitudinal_and_transverse_speeds_km_per_s": [2.44, 1.37], "at_300_k_w_per_m_k": 0.28, "at_high_temperature_w_per_m_k": 0.28}, "thermodynamics": {"method": "Our harmonic sums over the same r²SCAN+rVV10 modes of our DFT code, at constant volume.", "known_error": "They weren't checked against measurements. They leave out anharmonicity, expansion, the glass transition and the configurational entropy.", "heat_capacity_j_per_g_k": {"100 K": 0.181, "150 K": 0.207, "200 K": 0.218, "250 K": 0.224, "300 K": 0.227, "400 K": 0.231, "500 K": 0.232, "600 K": 0.233}, "vibrational_entropy_at_300_k_j_per_k_and_mole_of_atoms": 44.7, "zero_point_energy_mev_per_atom": 21.9}, "vibrations": {"method": "Our sums over the same harmonic r²SCAN+rVV10 modes and Allen–Feldman diffusivities of our DFT code, with the cells pooled. A participation ratio is 1 where all atoms share a mode's energy equally.", "known_error": "They weren't checked against measurements. In four cells of various glasses, VASP's wavenumbers agreed within about 5 cm⁻¹ (root mean square). So small a cell describes the lowest band poorly, and overstates a localised mode's participation ratio.", "columns": ["per cent of the modes", "their mean diffusivity in mm²/s", "per cent of the conductivity at 300 K", "their mean participation ratio at Γ", "per cent of the infrared intensity at Γ, by the Born charges of cells 2, 3, 4 and 6"], "by_wavenumber_per_cm": {"0 to 20": [1.8, 0.655, 10.6, 0.35, 0.2], "20 to 40": [9.4, 0.295, 24.4, 0.42, 1.6], "40 to 60": [14.6, 0.202, 25.8, 0.48, 3.8], "60 to 80": [14.6, 0.156, 19.9, 0.48, 4.8], "80 to 100": [9.1, 0.096, 7.5, 0.38, 3.7], "100 to 120": [5.2, 0.036, 1.6, 0.19, 5.2], "120 to 140": [8.4, 0.037, 2.6, 0.22, 7.3], "140 to 160": [5.5, 0.018, 0.8, 0.11, 9.5], "160 to 180": [6.8, 0.022, 1.2, 0.14, 16.4], "180 to 200": [7.6, 0.034, 2.1, 0.17, 18.9], "200 to 220": [8.1, 0.034, 2.2, 0.17, 14.8], "220 to 240": [6.2, 0.021, 1.0, 0.1, 9.9], "240 to 260": [2.4, 0.01, 0.2, 0.05, 3.8], "260 to 280": [0.2, 0.0, 0.0, 0.02, 0.1], "280 to 300": [0.1, 0.0, 0.0, 0.02, 0.0]}}, "dielectric_response": {"method": "Perturbation theory in r²SCAN+rVV10 by our DFT code, on one shifted k-point, with the ions' part from the harmonic modes at Γ. One soft mode can dominate that part in a cell, so these are medians over cells 2, 3, 4 and 6.", "known_error": "These weren't checked against measurements, and defect levels in a quenched cell's gap can inflate them. In 99 chalcogenide cells the electronic constant was a median 6% above that of a method in VASP, and the static one 9%. In cells 2, 3, 4 and 6, the program warned that the k-points may be too few for this response.", "electronic_dielectric_constant": 11.9, "static_dielectric_constant": 18.4, "mean_born_charges_e": {"Ga": 2.3, "Ge": 2.09, "Te": -1.39}}, "run_times": ["r²SCAN+rVV10 relaxation, perturbation theory and Allen–Feldman sums in our DFT code, 2 runs (100 atoms): 3,994 to 4,128 s each on 16 vCPUs (AMD EPYC).", "r²SCAN+rVV10 relaxation, perturbation theory with a field and Allen–Feldman sums in our DFT code, 4 runs (100 atoms): 3,830 to 4,350 s each on 16 vCPUs (AMD EPYC)."]}